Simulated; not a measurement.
{"property": "formation energy and charge levels of a defect in a 2D semiconductor or insulator", "host": "monolayer phosphorene (black phosphorus)", "formula": "P", "defect": "Fe on a site of P", "symbol": "Fe_P", "series": ["Atoms on a site of P, in monolayer phosphorene, with what is put in changing", "Monolayers with Fe on the site of an atom, with the host changing"], "method": "Plane-wave PAW DFT in our DFT code, on a free-standing monolayer that repeats only in its plane, with no symmetry and no vibrations. r²SCAN+rVV10 made 118 rough relaxations in a cell of 48 sites at one k-point, from different sites, remade bonds, random moves and net spins, and from the lowest neutral shapes among 120 relaxations in a learned potential. The search had no starts from the learned potential PET-MAD. In 3,051 other cases its starts gave a neutral form over 0.1 eV (4% of a typical gap) below the other first starts' in 1.0%, and such a form of another defect in 2.4%. That test covered only neutral states. r²SCAN+rVV10 relaxed the lowest few at each charge in the main cell of 144 sites at Γ, and HSE06, which has no dispersion here, relaxed the lowest few of those, and each charge's shape at the next. r²SCAN+rVV10 also tried HSE06's lowest. rev-vdW-DF2 relaxed only r²SCAN+rVV10's lowest, or failing that HSE06's. Each of these three functionals has its own lattice, which is held. Forces were brought under 0.025 eV/Å. The charges from −2 to +2 were tried. The screened hybrid is a single point on HSE06's structure. It is r²SCAN with a share of exact exchange that follows the sheet's calculated screening, from 7% at short range to 100% at long range. Spin–orbit coupling is only in the values that name it, which are single points with any moment along the normal. Each listed charge's lowest state in the main cell was tested by our DFT code's search for lower electronic states. A charged cell is corrected to a lone defect by our own form of the dielectric-slab correction (after Komsa and others, Phys. Rev. X 4, 031044), with r²SCAN+rVV10's static polarisabilities and the far atoms' potentials. The large cell has 256 sites.", "lab_check_and_known_error": "This kind missed its lab check for levels, sites and ionisation energies, and passed it for the type of doping. The levels were measured by tunnelling in Mo and W dichalcogenides on substrates, while these sheets are free, and are themselves uncertain by 0.1 to 0.35 eV. With spin–orbit shifts added, HSE06's one-electron levels missed 21 measured depths by 0.30 eV on average (14% of the gap, against a mark of 10%), mostly by being shallower, and ordered 87% of clearly different pairs rightly. Its charge transition levels missed 12 by 0.29 eV (15%), the screened hybrid's by 0.27 (14%), and both ordered only 55% rightly. HSE06 had the measured type of doping in 24 of 26 cases, and the site, shape or spin in 10 of 14, some of them measured on thicker crystals, and two hosts' ionisation energies missed by 3% on average. Before doubtful measurements were set aside those were 25 of 29, 10 of 15 and, for three hosts, 6%. No formation energy was checked against a measurement. In r²SCAN+rVV10, and mostly in Mo and W dichalcogenides, a cell about twice as large moved formation energies and levels by 0.02 eV on average (under 1% of the mean energy or gap), though a shallow carrier's can move by 0.2. In that functional VASP repeated 49 formation energies to 0.02 eV on average (0.7% of their mean size), and 99 levels to under 0.01 eV (0.3% of the gap). In 59 cases from across this kind, a search with three times the starts found an HSE06 state that was over 0.1 eV lower (4% of a typical gap) at 10 of 195 charges, by up to 0.85 eV, though at none in a Mo or W dichalcogenide.", "definitions": "A defect counts as named while its guests stay near their sites and no other atom leaves its own by most of a bond. Other defects of the same atoms, such as swaps, weren't searched in full. Charge transition levels are thermodynamic, between the lowest shapes and spins found at each charge, and include the weakly screened energy of charging a sheet in vacuum. Of the band gaps, only the screened hybrid's and G₀W₀'s have that energy too, so a level just beyond another method's edge (a negative depth) can be inside a free sheet's gap. The screened hybrid's depths can be a few tenths of an eV too large, as its gap is mostly wider than G₀W₀'s and lacks spin–orbit coupling. A substrate or a dielectric would narrow the gap, and make donors and acceptors shallower. A carrier spreads over the cell if its mean weight on the outer half of the atoms is over 60% of that on all. A charge that is only such a carrier isn't counted, and a method that doesn't hold a charge has no value for its levels. A defect that is positive at mid-gap acts as a donor, and one that is negative as an acceptor, while a neutral one may still be a deep trap. There two charges are given where a level lies within 0.1 eV, and a neutral defect's spread carrier counts as given up. The screening length is 2π times the in-plane polarisability. One-electron levels are Kohn–Sham eigenvalues above that method's valence band, aligned by the far atoms with no charge correction. They're among the ten bands on either side of the last filled one, less those that spread over the cell. Without spin or spin–orbit coupling each holds two electrons. HSE06's solid reservoirs have r²SCAN+rVV10's cells, which are scaled to its own minimum unless they hold layers, chains or molecules. In a limit that is rich in one of the host's elements, the monolayer sets the other's, and no further compound is considered. A method in which the monolayer is unstable against its elements has no such limits. Heights count from the bent sheet, and nearest atoms are in Å from the defect's middle, with z along the normal. Moments are Hirshfeld's. A small v is a vacancy.", "notes": ["The functionals differ over magnetic metals, and HSE06 suits them least, so formation energies from metallic Fe are less sure, though the levels don't rest on that. In HSE06, r²SCAN+rVV10 and rev-vdW-DF2 that metal has 2.9, 2.6 and 2.1 μB, and a cohesion of 3.3, 4.9 and 5.0 eV an atom.", "In r²SCAN+rVV10 neutral Fe_P is metastable, since the same atoms are lower as another defect, which is described at the end. No barrier between them was calculated, and no other neutral value is of that form.", "Fe_P(+1) has opposed moments in HSE06, which favours them, so it may be a broken-symmetry stand-in for the true spin state. Its largest moment is 3.0 μB there, and 2.3 in r²SCAN+rVV10.", "Fe_P(+1) ended with other moments in rev-vdW-DF2 than it started with.", "Fe_P(-1) ended with another shape in rev-vdW-DF2 than it started with.", "At the charge +2, HSE06 didn't hold a further hole at the defect.", "At the charge -2, HSE06 didn't hold a further electron at the defect."], "host_values": {"lattice_constants_Å": {"HSE06": [3.284, 4.583], "r²SCAN+rVV10": [3.288, 4.587], "rev-vdW-DF2": [3.309, 4.541]}, "bonds_in_HSE06_Å": {"P–P": [2.2, 2.23]}, "band_gap_eV": {"HSE06": 1.6, "screened hybrid": 2.15, "r²SCAN+rVV10": 1.03, "rev-vdW-DF2": 0.78, "r²SCAN+rVV10 with spin–orbit coupling": 1.03, "G₀W₀ from r²SCAN, on HSE06's structure": 2.18}, "valence_band_from_the_vacuum_eV": {"HSE06": -5.46, "screened hybrid": -5.76, "r²SCAN+rVV10": -5.2, "rev-vdW-DF2": -5.16, "r²SCAN+rVV10 with spin–orbit coupling": -5.2}, "static_screening_length_in_r²SCAN+rVV10_Å": 32.4}, "formation_energy_when_neutral_eV": {"caution": "Some of these results are doubtful; see the notes after them.", "from bcc Fe and black P": {"HSE06": 1.38, "r²SCAN+rVV10": 1.69, "rev-vdW-DF2": 1.73, "r²SCAN+rVV10 in the large cell": 1.73}, "with P from the monolayer itself": {"HSE06": 1.39, "r²SCAN+rVV10": 1.79, "rev-vdW-DF2": 1.83}, "notes_on_the_results": {"caution": ["At the charge 0 the same atoms were 0.2 eV lower as another defect, in r²SCAN+rVV10, which isn't counted."]}}, "charge_with_the_Fermi_level_at_mid_gap": {"HSE06": "0 or -1", "screened hybrid": "0", "r²SCAN+rVV10": "0", "rev-vdW-DF2": "0"}, "charges_stable_within_the_gap": {"HSE06": [0, -1], "screened hybrid": [0, -1]}, "charge_transition_levels": [{"transition": "(+1/0)", "caution": "Some of these results are doubtful; see the notes after them.", "from_the_vacuum_eV": {"HSE06": -5.87, "screened hybrid": -5.86, "r²SCAN+rVV10": -5.65, "rev-vdW-DF2": -5.15, "r²SCAN+rVV10 with spin–orbit coupling": -5.65}, "above_the_valence_band_eV": {"HSE06": -0.42, "screened hybrid": -0.1, "r²SCAN+rVV10": -0.45, "rev-vdW-DF2": 0.0, "r²SCAN+rVV10 with spin–orbit coupling": -0.45}, "below_the_conduction_band_eV": {"HSE06": 2.01, "screened hybrid": 2.26, "r²SCAN+rVV10": 1.48, "rev-vdW-DF2": 0.78, "r²SCAN+rVV10 with spin–orbit coupling": 1.48}, "notes_on_the_results": {"caution": ["At the charge +1 the carrier is lower when spread over the cell in HSE06 and r²SCAN+rVV10, where a higher state that holds it is counted. At the charge 0 the same atoms were 0.2 eV lower as another defect, in r²SCAN+rVV10, which isn't counted."]}}, {"transition": "(0/-1)", "caution": "Some of these results are doubtful; see the notes after them.", "from_the_vacuum_eV": {"HSE06": -4.6, "screened hybrid": -4.46, "r²SCAN+rVV10": -4.32, "rev-vdW-DF2": -4.25, "r²SCAN+rVV10 with spin–orbit coupling": -4.32, "r²SCAN+rVV10 in the large cell": -4.36}, "above_the_valence_band_eV": {"HSE06": 0.86, "screened hybrid": 1.3, "r²SCAN+rVV10": 0.88, "rev-vdW-DF2": 0.91, "r²SCAN+rVV10 with spin–orbit coupling": 0.88, "r²SCAN+rVV10 in the large cell": 0.84}, "below_the_conduction_band_eV": {"HSE06": 0.74, "screened hybrid": 0.85, "r²SCAN+rVV10": 0.15, "rev-vdW-DF2": -0.13, "r²SCAN+rVV10 with spin–orbit coupling": 0.15, "r²SCAN+rVV10 in the large cell": 0.19}, "notes_on_the_results": {"caution": ["At the charge 0 the same atoms were 0.2 eV lower as another defect, in r²SCAN+rVV10, which isn't counted."]}}], "agreement_of_the_methods": "HSE06, r²SCAN+rVV10 and rev-vdW-DF2 agree on the sign of the formation energy from the elements, and span 0.35 eV, or 20% of the largest. HSE06, screened hybrid, r²SCAN+rVV10 and rev-vdW-DF2 agree on its charge at mid-gap, though a level lies close to there. From the vacuum, the 4 functionals' (+1/0) levels span 0.72 eV, or 45% of HSE06's gap. From the vacuum, the 4 functionals' (0/-1) levels span 0.35 eV, or 22% of HSE06's gap.", "states": [{"charge": 1, "method": "HSE06", "net_spin_μB": 2, "structure": "One Fe lies 0.08 Å inwards and 0.56 Å sideways from a site of P, with 5 P at 2.32, 2.37 (×2) and 2.83 (×2) Å. The sheet bends by 0.4 Å across the cell.", "largest_moments_μB": ["Fe 3.04", "P -0.26", "P -0.26", "P -0.06"], "Bader_charges_e": ["Fe +0.76"], "one_electron_levels_in_the_gap_eV": {"HSE06": ["0.17: up, empty, 84% on P, 16% on Fe", "0.33: up, empty, 91% on P, 9% on Fe", "1.32: down, empty, 56% on P, 44% on Fe", "1.50: down, empty, 76% on P, 24% on Fe"], "r²SCAN+rVV10 with spin–orbit coupling": ["0.02: empty", "0.25: empty", "0.41: empty", "0.46: empty", "0.79: empty", "1.02: empty"]}, "charge_correction_eV": 0.59, "nearest_atoms": ["Fe 0.00 0.00 0.60", "P -1.61 1.73 0.75", "P 1.60 1.73 0.77", "P -0.01 -0.34 -1.70", "P 1.58 -2.35 0.63", "P -1.58 -2.35 0.62", "P 1.67 -1.75 -1.53", "P -1.68 -1.76 -1.54", "P 3.35 0.43 0.63", "P -3.35 0.42 0.62"]}, {"charge": 0, "method": "HSE06", "net_spin_μB": 3, "structure": "One Fe lies 0.70 Å inwards and 0.18 Å sideways from a site of P, with 5 P at 2.31 (×2), 2.34 (×2) and 2.81 Å. The sheet bends by 0.3 Å across the cell.", "largest_moments_μB": ["Fe 3.02", "P -0.06", "P -0.05"], "Bader_charges_e": ["Fe +0.75"], "one_electron_levels_in_the_gap_eV": {"HSE06": ["1.49: up, empty, 89% on P, 11% on Fe", "1.58: down, empty, 94% on P, 6% on Fe"], "r²SCAN+rVV10 with spin–orbit coupling": ["0.77: empty", "0.91: empty"]}, "nearest_atoms": ["Fe 0.00 0.00 0.36", "P 1.81 1.37 0.79", "P -1.53 1.43 1.42", "P -1.33 -1.76 -0.33", "P 0.27 -1.19 -1.64", "P -1.44 2.17 -0.69", "P 3.42 -0.09 0.77", "P 1.84 2.35 -1.18", "P -3.26 0.10 1.26"], "next_states_found": [{"higher_by_eV": {"HSE06": 0.01}, "net_spin_μB": 3, "structure": "One Fe lies 0.16 Å inwards and 0.29 Å sideways from a site of P, with 3 P at 2.29, 2.31 and 2.34 Å. The sheet bends by 0.4 Å across the cell."}, {"higher_by_eV": {"HSE06": 0.2}, "net_spin_μB": 5, "structure": "One Fe lies 0.10 Å inwards and 0.33 Å sideways from a site of P, with 3 P at 2.36 and 2.38 (×2) Å. The sheet bends by 0.4 Å across the cell."}]}, {"charge": -1, "method": "HSE06", "net_spin_μB": 4, "structure": "One Fe lies 0.20 Å inwards and 0.10 Å sideways from a site of P, with 3 P at 2.35 Å. The sheet bends by 0.4 Å across the cell.", "largest_moments_μB": ["Fe 3.52", "P 0.07", "P 0.07", "P 0.07"], "Bader_charges_e": ["Fe +0.83"], "one_electron_levels_in_the_gap_eV": {"HSE06": ["0.09: up, filled, 84% on P, 16% on Fe", "0.34: up, filled, 92% on P, 8% on Fe"], "r²SCAN+rVV10 with spin–orbit coupling": ["0.22 (×2): filled", "0.45: filled"]}, "charge_correction_eV": 0.61, "nearest_atoms": ["Fe 0.00 0.00 0.63", "P 1.78 1.47 1.07", "P -1.78 1.47 1.07", "P 0.00 -0.86 -1.57", "P 1.67 2.35 -0.96", "P -1.66 2.35 -0.96", "P 1.64 -2.89 0.66", "P -1.63 -2.89 0.66", "P -3.36 0.03 0.79", "P 3.36 0.03 0.79"], "next_states_found": [{"higher_by_eV": {"HSE06": 0.67}, "net_spin_μB": 4, "structure": "One P lies 0.71 Å outwards and 0.68 Å sideways from a site of P, with 2 P at 2.17 and 2.21 Å and 1 Fe at 2.48 Å. One P lies 0.96 Å inwards and 0.58 Å sideways from a site of P, with 3 P at 2.17 (×2) and 2.20 Å and 1 Fe at 2.31 Å. One Fe lies 0.84 Å inwards and 0.09 Å sideways from a site of P, with 4 P at 2.31, 2.35, 2.42 and 2.48 Å. The sheet bends by 0.4 Å across the cell."}, {"higher_by_eV": {"HSE06": 0.69}, "net_spin_μB": 2, "structure": "One P lies 0.78 Å inwards and 0.62 Å sideways from a site of P, with 3 P at 2.15, 2.17 and 2.21 Å and 1 Fe at 2.22 Å. One Fe lies 0.61 Å inwards and 0.14 Å sideways from a site of P, with 4 P at 2.22, 2.29 and 2.31 (×2) Å. Those two sites are 3.51 Å apart. The sheet bends by 0.3 Å across the cell."}]}], "lowest_neutral_shapes_of_the_search": [{"method": "r²SCAN+rVV10, roughly, in the small cell", "above_the_lowest_eV": 0.0, "net_spin_μB": 3, "structure": "One P lies 0.72 Å inwards and 0.62 Å sideways from a site of P, with 3 P at 2.16 (×2) and 2.24 Å and 1 Fe at 2.29 Å. One Fe lies 0.75 Å inwards and 0.28 Å sideways from a site of P, with 5 P at 2.26, 2.29, 2.31 (×2) and 2.60 Å. Those two sites are 3.52 Å apart. The sheet bends by 0.3 Å across the cell."}, {"method": "r²SCAN+rVV10, roughly, in the small cell", "above_the_lowest_eV": 0.08, "net_spin_μB": 3, "structure": "One Fe lies 0.49 Å inwards and 0.29 Å sideways from a site of P, with 4 P at 2.24 (×2), 2.30 and 2.84 Å. The sheet bends by 0.2 Å across the cell."}, {"method": "r²SCAN+rVV10, roughly, in the small cell", "above_the_lowest_eV": 0.14, "net_spin_μB": 1, "structure": "One Fe lies 0.16 Å inwards and 0.06 Å sideways from a site of P, with 3 P at 2.17 (×2) and 2.19 Å."}, {"method": "r²SCAN+rVV10, roughly, in the small cell", "above_the_lowest_eV": 0.4, "net_spin_μB": 1, "structure": "One P lies 0.87 Å inwards and 0.61 Å sideways from a site of P, with 3 P at 2.15, 2.18 and 2.23 Å and 1 Fe at 2.27 Å. One Fe lies 0.46 Å inwards and 0.09 Å sideways from a site of P, with 4 P at 2.22 (×2), 2.25 and 2.27 Å. Those two sites are 3.52 Å apart. The sheet bends by 0.2 Å across the cell."}], "the_same_neutral_atoms_as_another_defect": {"lower_by_eV": {"HSE06": -0.39, "r²SCAN+rVV10": 0.21}, "method": "HSE06", "net_spin_μB": 1, "structure": "One P lies 0.98 Å beyond the sheet's outer plane of atoms, in a hollow, with 2 P at 2.16 and 2.22 Å and 1 Fe at 2.39 Å. One Fe lies 0.54 Å inwards and 1.02 Å sideways from a site of P, with 5 P at 2.24, 2.29 (×2), 2.32 and 2.39 Å. A site of P is empty, and around it P–P is 3.22 Å, against 3.50 Å in the perfect sheet. Those two sites are 2.20 Å apart, in one plane of atoms. The sheet bends by 0.8 Å across the cell."}, "run_times": ["r²SCAN+rVV10 single point in our DFT code (48 atoms): 12 s on 4 vCPUs (AMD EPYC).", "r²SCAN+rVV10 rough relaxations of the search, up to eight in turn, in our DFT code, 22 runs (48 atoms): 98 to 1,918 s each on 4 vCPUs (AMD EPYC 9755).", "relaxations with a learned potential, and not DFT (48 atoms): 3 s on one shared H100.", "r²SCAN+rVV10 single point in our DFT code, 5 runs (144 atoms): 41 to 242 s each on 16 vCPUs (AMD EPYC, AMD EPYC 9755, Intel Xeon 6975P-C).", "r²SCAN+rVV10 relaxation in our DFT code, 22 runs (144 atoms): 213 to 1,085 s each on 16 vCPUs (AMD EPYC 9755, Intel Xeon 6975P-C).", "HSE06 single point in our DFT code (144 atoms): 13 s on one H200.", "HSE06 relaxation in our DFT code, 18 runs (144 atoms): 18 to 45 s each on one H100.", "r²SCAN+rVV10 search for a lower electronic state in our DFT code, 5 runs (144 atoms): 577 to 818 s each on 16 vCPUs (AMD EPYC 9755, Intel Xeon Platinum 8488C).", "HSE06 search for a lower electronic state in our DFT code, 5 runs (144 atoms): 47 to 75 s each on one H100.", "screened hybrid single point in our DFT code (144 atoms): 36 s on one H200.", "screened hybrid single point with a search for a lower electronic state in our DFT code, 3 runs (144 atoms): 152 to 237 s each on one H100.", "rev-vdW-DF2 single point in our DFT code (144 atoms): 20 s on 16 vCPUs (AMD EPYC).", "rev-vdW-DF2 relaxation with a search for a lower electronic state in our DFT code, 3 runs (144 atoms): 380 to 414 s each on 16 vCPUs (AMD EPYC 9755).", "r²SCAN+rVV10 spin–orbit single point in our DFT code (144 atoms): 17 s on one H200.", "r²SCAN+rVV10 spin–orbit single point with a search for a lower electronic state in our DFT code, 3 runs (144 atoms): 38 to 62 s each on one H100.", "r²SCAN+rVV10 single point in our DFT code (256 atoms): 12 s on one H200.", "r²SCAN+rVV10 relaxation in our DFT code, 3 runs (256 atoms): 32 to 43 s each on one H100."]}